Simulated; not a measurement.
{"formula": "ZrSnO3", "space_group": "R-3", "property": "band gap under pressure", "method": {"name": "r²SCAN+rVV10, from cells of slightly less and more volume with the shape and atoms relaxed, at 0 K", "program": "dft", "known_error": "In our tests of r²SCAN on nine mostly stiff crystals without moments, the gap's dE/d ln V was on average 1.0 eV from the measured one and its dE/dP 7 meV per GPa, though a soft crystal's error per GPa can be many times that."}, "notes": ["Its molecules, chains or layers are only weakly bound to one another, so the modulus, and any slope per GPa, is rough.", "The slopes leave out spin–orbit coupling, which can change them.", "The remaining notes are on the crystal's structure and ground state.", "The gap in r²SCAN+rVV10 is typically 20 to 30% too narrow, by our tests."], "values": {"gap_slope_with_pressure_meV_per_GPa": -142, "gap_slope_with_log_volume_eV": 3.3, "least_direct_gap_slope_with_log_volume_eV": 3.38, "hydrostatic_bulk_modulus_GPa": 23.2}, "structure": {"cell": {"a": 5.425, "c": 20.283}, "sites": [["Zr", "6c", 0, 0, 0.1677], ["Sn", "6c", 0, 0, 0.392], ["O", "18f", 0.0017, 0.3425, 0.5542]], "relaxed_in": "r²SCAN+rVV10", "starting_structure": "a calculated one from the Alexandria database"}, "ground_state": {"method": "r²SCAN+rVV10", "program": "dft", "energy_above_hull_meV_per_atom": 165, "band_gap_eV": 2.36, "band_gap_with_spin_orbit_eV": 2.34, "magnetic_order": "none"}, "notes_on_the_results": {"notes": ["With 2% less and more volume (steps of 0.02 in ln V), and the shape and atoms relaxed, the pressure changes by +0.53 and −0.40 GPa, which is a bulk modulus of 23.2 GPa. Each 1% of volume changes a by 0.05% and c by 0.90%.", "The r²SCAN+rVV10 gap changes by −65 meV when squeezed and by +66 meV when stretched, so dE/d ln V is 3.30 eV and dE/dP is −142.3 meV per GPa.", "The least direct gap changes by −67 meV when squeezed and by +68 meV when stretched, so its dE/d ln V is 3.38 eV and its dE/dP is −145.8 meV per GPa."]}, "run_times": {"this_property": ["r²SCAN+rVV10 relaxation in a fixed cell, 5 runs (10 atoms, 245 k-points): from 6 s (1 step) to 12 s (5 steps) on 16 vCPUs (AMD EPYC), summing to 39 s.", "r²SCAN+rVV10 single point with band energies, 3 runs (10 atoms, 81 k-points, bands at 26 k-points): 11 to 12 s each on 4 vCPUs (AMD EPYC), summing to 35 s.", "Together these used 13 vCPU-minutes."]}}